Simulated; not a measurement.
{"formula": "Mg14SnBi", "space_group": "Amm2", "property": "Mössbauer parameters", "of": {"nucleus": "119Sn"}, "method": {"name": "r²SCAN", "program": "dft", "known_error": "In our tests its isomer shifts missed 27 measured ones by 0.12 mm/s on average, and its splittings were typically a quarter off, and too large for tin(II)."}, "notes": ["The parameters are for atoms at rest. Velocities are for the γ ray of 23.87 keV. The splitting has the sign of eQVzz, for the excited level's tabulated quadrupole moment Q of −132 mb (Stone, IAEA, INDC(NDS)-0833, 2021).", "The isomer shift is against CaSnO₃ or SnO₂, from the density at the nucleus by a straight line that is fitted to the measured shifts of 27 sites. How well it ranks similar crystals hasn't been tested.", "Spin–orbit coupling is left out, which can move the gradients at and beside Sn and Bi. In our tests it moved some heavy elements' by next to nothing, and Bi's in Bi₂Se₃ by over half."], "caution": "The crystal's structure or ground state is in some doubt; see the notes after the results.", "structure": {"cell": {"a": 10.381, "b": 6.56, "c": 10.909}, "sites": [["Mg", "2a", 0, 0, -0.0006], ["Mg", "2a", 0, 0, 0.5], ["Mg", "4c", 0.2439, 0, 0.1744], ["Mg", "4c", 0.2486, 0, 0.6737], ["Mg", "4d", 0, 0.2493, 0.7505], ["Mg", "4e", 0.5, 0.2498, 0.2564], ["Mg", "8f", 0.2462, 0.2473, 0.4211], ["Sn", "2b", 0.5, 0, 0.5088], ["Bi", "2b", 0.5, 0, 0.0096]], "relaxed_in": "r²SCAN", "starting_structure": "a calculated one from the Alexandria database"}, "values": {"sites": {"Sn": {"isomer_shift_mm_per_s": 2.46, "quadrupole_splitting_mm_per_s": -0.98, "Vzz_1e21_V_per_m2": 11.7, "asymmetry": 0.2, "Vzz_axis": "along b (towards a neighbouring Bi)"}}}, "ground_state": {"method": "r²SCAN", "program": "dft", "energy_above_hull_meV_per_atom": 86, "magnetic_order": "none"}, "notes_on_the_results": {"notes": ["At Sn, a coarser mesh of k-points changes the quadrupole splitting by 0.11 mm/s.", "By Löwdin's projections, Sn's valence shell holds 1.85 s and 3.76 p electrons, of which the p orbital along the axis of Vzz holds 0.98 electrons, and the two across it 1.39 each on average. These counts move charge from anions to cations, so they compare only between sites with like neighbours, and to about 0.03 electron. In our tests such counts followed large changes of a gradient, but not always those of about 10%. In a few test crystals an s electron was worth about +3.6 mm/s of shift, and a p electron −0.4.", "The remaining notes are on the crystal's structure and ground state.", "Another structure of this formula, one from the Materials Project in space group P-6m2, lies 25 meV per atom below the crystal."]}, "run_times": {"this_property": ["r²SCAN single point with electric field gradients, 2 runs (16 atoms): 16 s (256 k-points) and 55 s (480 k-points) on 16 vCPUs.", "r²SCAN single point (16 atoms, 576 k-points): 44 s on 16 vCPUs (AMD EPYC).", "Together these used 31 vCPU-minutes."]}}